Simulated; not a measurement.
{"material": "amorphous Si₇₅Y₂₅ oxynitride with 40% N", "nominal_atomic_percent": {"N": 24.39, "O": 36.59, "Si": 29.27, "Y": 9.76}, "how_its_cells_were_made": "The learned potential PET-MAD-S 1.6 cooled 6 melts of about 102 atoms (starting temperature 3600 to 4100 K) at 79 to 91 K/ps, with its pressure corrected to DFT's, to 45% of their starting temperature, and then to 300 K in a few ps. VASP, in r²SCAN+rVV10 without spin, then relaxed each glass's atoms and volume at 0 K. Springs kept the hot anions from pairing. So fast a quench leaves more disorder than a real glass has, and the composition may really crystallise or unmix.", "cell": "Number 1 of 6. One cell's values scatter about the glass's.", "atoms_in_the_cell": {"N": 24, "O": 37, "Si": 29, "Y": 10}, "structure": {"method": "A learned potential's quench, last relaxed in r²SCAN+rVV10 by our DFT code.", "cubic_cell_side_angstrom": 10.78, "positions_angstrom": {"N": [[5.77, 2.82, 6.86], [2.41, 0.18, 0.13], [10.75, 3.53, 1.23], [2.1, 2.3, 8.98], [2.18, 9.19, 7.12], [5.79, 4.6, 1.81], [3.64, 3.49, 0.23], [9.61, 1.44, 2.64], [6.63, 0.12, 7.44], [7.98, 2.77, 0.73], [9.58, 7.67, 3.69], [6.21, 9.59, 1.26], [7.47, 2.99, 3.56], [10.33, 1.36, 10.42], [8.07, 6.33, 7.92], [8.98, 4.9, 10.17], [6.46, 4.38, 9.38], [0.28, 6.39, 8.04], [3.13, 9.85, 4.96], [0.78, 5.35, 4.37], [0.71, 6.12, 0.14], [6.76, 6.99, 10.53], [4.93, 1.72, 9.28], [1.56, 3.81, 6.45]], "O": [[5.47, 2.21, 1.83], [0.92, 0.04, 8.68], [2.21, 1.21, 3.45], [10.26, 3.01, 4.63], [7.76, 9.29, 3.97], [1.65, 1.1, 6.39], [0.69, 9.78, 2.08], [4.89, 7.09, 3.09], [4.09, 0.64, 6.95], [3.21, 5.91, 1.42], [7.17, 7.32, 5.53], [7.5, 9.43, 9.65], [5.29, 4.96, 4.37], [9.32, 7.41, 9.85], [3.42, 3.61, 3.02], [3.34, 6.85, 9.19], [9.52, 5.77, 1.86], [6.05, 8.19, 7.66], [8.4, 1.24, 5.36], [4.9, 0.65, 3.92], [7.33, 6.46, 3.0], [9.63, 4.8, 6.32], [8.73, 9.54, 6.17], [0.74, 8.5, 9.54], [9.65, 7.44, 6.13], [8.26, 2.43, 8.92], [0.99, 8.15, 4.92], [10.56, 2.45, 7.81], [3.15, 6.97, 5.7], [1.38, 7.08, 2.67], [5.62, 5.63, 7.1], [3.47, 10.0, 2.31], [4.01, 4.19, 8.45], [9.24, 0.32, 7.88], [4.94, 9.78, 9.35], [8.49, 8.28, 1.33], [2.45, 8.32, 0.71]], "Si": [[0.18, 4.27, 5.55], [7.83, 3.61, 9.96], [5.89, 5.78, 3.1], [1.91, 6.81, 1.14], [8.14, 0.23, 6.63], [9.64, 1.61, 8.83], [9.65, 2.23, 1.06], [6.72, 6.84, 7.03], [1.36, 2.41, 7.4], [5.66, 4.16, 7.9], [9.61, 6.17, 7.17], [8.51, 8.23, 5.09], [0.36, 6.96, 3.97], [3.36, 0.16, 3.68], [1.29, 1.01, 9.9], [8.7, 7.01, 2.38], [6.31, 9.55, 8.52], [2.76, 10.7, 6.46], [7.12, 8.57, 0.28], [5.39, 1.36, 7.69], [10.23, 4.99, 0.61], [8.89, 2.19, 4.04], [2.09, 9.83, 1.35], [4.37, 3.51, 1.67], [6.9, 3.17, 1.98], [0.11, 7.04, 9.6], [3.66, 2.84, 9.48], [8.08, 6.32, 9.66], [2.43, 8.43, 5.61]], "Y": [[2.5, 5.73, 7.54], [5.69, 9.17, 3.31], [9.42, 9.95, 2.53], [4.81, 5.72, 10.45], [5.49, 2.74, 4.65], [3.16, 5.76, 3.77], [4.87, 0.43, 0.36], [10.67, 9.23, 7.65], [2.87, 8.97, 9.27], [1.13, 2.94, 3.02]]}}, "density": {"method": "The volume that VASP's r²SCAN+rVV10 gave after the learned potential's quench.", "known_error": "It was 4% from the measured density (root mean square) in 45 oxide glasses and dense films.", "g_per_cm3": 3.49}, "thermal_conductivity": {"method": "Calculated by the harmonic theory of Allen and Feldman, in r²SCAN+rVV10 without spin, by our plane-wave PAW DFT code. That relaxed the cell's atoms again at its volume, to 0.003 eV/Å, and found its force constants by perturbation theory, at 500 eV and Γ. They were interpolated to 4×4×4 wavevectors, with the long-ranged forces of the Born charges. A mode's diffusivity sums its couplings to the others by the heat flux, and we gave that sum's delta function a Gaussian's standard deviation of 1.5 meV, which is four spacings of the lower half of the modes. The modes have Bose–Einstein statistics, and the structure is frozen at every temperature. Anharmonicity, the long free paths of sound waves, any electrons' heat and a film's interfaces are left out.", "known_error": "It usually reads low, and it failed its check on films. For about 55 bulk oxide glasses at room temperature, it gave a median 0.8 of the measured value, and 0.65 to 1.1 for eight in ten. About a quarter of those were measured as diffusivities, which we multiplied by our own heat capacities. For 19 oxide and nitride films the median was 0.8 too, but that range was 0.5 to 1.6, and it predicted the changes between one laboratory's films no better than assuming none. In–Zn and In–Ga–Zn oxides read 0.45 to 0.75, and no oxide of Hf or Zr could be checked. Other temperatures are nearly unchecked, and the cold values can be much lower still, as Si₃N₄'s was at 100 K.", "at_300_k_w_per_m_k": 0.962, "along_x_y_and_z_at_300_k_w_per_m_k": [0.856, 1.02, 1.01], "by_temperature_w_per_m_k": {"100 K": 0.427, "150 K": 0.627, "200 K": 0.774, "250 K": 0.881, "300 K": 0.962, "400 K": 1.07, "500 K": 1.13, "600 K": 1.18}}, "dielectric_response": {"method": "Perturbation theory in r²SCAN+rVV10 by our DFT code, on a shifted 2×2×2 mesh, with the ions' part from the harmonic modes at Γ. One soft mode can dominate that part in a cell.", "known_error": "These weren't themselves checked against measurements. In 356 oxide cells both constants were a median 2% above those of a method in VASP, whose static constant erred by about 25% against measured oxides. That one was 1.6 to 1.8 times too high for five of nine films with much La or Zr, and only 0.4 to 0.6 of the four highest measured constants, those of Nb₂O₅, SrTa₂O₆, LaLuO₃ and a bismuth borate.", "electronic_dielectric_constant": 3.44, "static_dielectric_constant": 9.54, "mean_born_charges_e": {"N": -2.36, "O": -2.03, "Si": 3.27, "Y": 3.68}}, "run_times": ["r²SCAN+rVV10 relaxation, perturbation theory with a field and Allen–Feldman sums in our DFT code (100 atoms): 319 s on 16 vCPUs (AMD EPYC)."]}